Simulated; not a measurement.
{"fragment": "Al(C2H5)2F", "formula": "AlC4H10F", "face": "NiAl(110)", "about": "Part of a network of reactions for the thermal atomic layer deposition of NiAl on itself. The slab was cut from the crystal at rev-vdW-DF2's lattice (a = 2.881 Å), and is 6.2 Å thick, with its lowest 50% of atoms held and Al and Ni outermost. In rev-vdW-DF2 it had the lowest surface energy of 8 endings of 5 low-index faces that aren't polar, each in its smallest cell, at chemical potentials midway between those of the film's equilibria with its two neighbouring solids. In rev-vdW-DF2's tests of this slab with Cl, CO and an adatom, a finer k-mesh than the energies' moved an energy of adsorption by up to 0.02 eV (1.2%), a wider cell (where the site was the same) by 0.01 eV (1.1%), and more held layers by 0.04 eV (2.9%), where the percentages are of those energies' mean size.", "method": "Plane-wave PAW DFT. rev-vdW-DF2 made the structures and vibrations, from starts that learned potentials proposed, and r²SCAN+rVV10, optB88-vdW and RPBE are single points on those structures. optB88-vdW is close kin to rev-vdW-DF2, so their agreement shows little, and RPBE has no dispersion, so it binds large fragments too weakly. A star marks what is adsorbed. Each fragment is alone in its cell on a clean face, where a film that grows is crowded and rough. Energies are electronic, with no zero-point energy unless they say so. The slab is Al32Ni32, with its lowest 32 atoms held, in a cell of 0.94 nm² by 25 Å, with a dipole correction. Its k-mesh is 2×2 shifted for structures and 3×3 for energies, which are extrapolated from a Gaussian smearing of 0.2 eV. Each energy had a search for lower electronic states. rev-vdW-DF2's also tested for a magnet, and the other methods have spin only where it found one. Free molecules and solids were relaxed in rev-vdW-DF2 too, in cells and meshes of their own, and each method has one cutoff for them and the slab. Atoms count as bonded within 1.22 times the sum of their covalent radii plus 0.1 Å, and hollows of different stacking aren't told apart. Wavenumbers are with the slab held still, so by the reduced mass the stretch of a bond to one of its atoms is too low, by up to about half where that atom is much the lighter.", "search": "The learned potential PET-MAD relaxed 112 starts, which were made by docking it at random sites. It then tried 96 changes to the lowest. Another learned potential relaxed 144 more starts. DFT relaxed 5 of the proposed structures.", "known_errors": ["Against 9 binding energies of H, O and small molecules on Ru, Rh and Ir, derived from measurements, the mean absolute error was 0.33 eV (29% of the mean size) in rev-vdW-DF2, 0.49 (43%) in r²SCAN+rVV10, 0.33 (29%) in optB88-vdW and 0.29 (25%) in RPBE. In rev-vdW-DF2, all of them were too strong. RPBE's error is mostly that of NH₃ and two alkanes, which it binds too weakly or not at all. In rev-vdW-DF2, 7 differences between them of over 0.2 eV (0.61 on average) were 25% off, and 100% had the right sign. So rev-vdW-DF2 missed our pass mark (0.2 eV and 25%, with differences under 50% off and 85% right in sign). Trends between faces are barely tested. No measured case had a halogen, a precursor or a large ligand, or was on Mo or a compound.", "In all 26 whole reactions that were checked against tabulated enthalpies (of metal halides, carbonyls and RuO₄), all four methods put the way from the gaseous precursor to the film too far uphill, by a mean 1.6 to 1.9 eV a molecule (47% to 57% of the mean size). Their spread doesn't show this error, and how it's shared among the steps is unknown.", "A random 75 early fragments were searched again, about three times as hard and from another seed. In rev-vdW-DF2 that found a state over 0.1 eV lower (3% of a mean formation energy) in 6 of them, by at most 0.8 eV. The larger ones among them had had about 50 to 65 starts on PET-MAD, where later ones have 112."], "first_starts_that_became_something_else_on_PET-MAD": {"Al(C2H5)F* + C2H5*": 1}, "adsorption_energy_eV": {"reaction": "Al(C2H5)2F(g) → Al(C2H5)2F*", "rev-vdW-DF2": -1.48, "r²SCAN+rVV10": -1.67, "optB88-vdW": -1.58, "RPBE": -0.42, "range": "1.25 eV, 97% of their mean size (0.19 eV without RPBE)", "signs": "agree"}, "formation_energy_eV": {"reaction": "Al(solid) + 4 CH4(g) + HF(g) → Al(C2H5)2F* + 3.5 H2(g)", "rev-vdW-DF2": 0.03, "r²SCAN+rVV10": 0.15, "optB88-vdW": -0.32, "RPBE": 1.52, "range": "1.84 eV, 364% of their mean size (0.47 eV without RPBE)", "signs": "differ"}, "desorption": {"about": "Whole, by detailed balance with an ideal gas, assuming that every collision sticks with no barrier, on 15 sites a nm². It may react sooner. The adsorbate's atoms vibrate harmonically on a rigid slab, with imaginary modes and those under 50 cm⁻¹ raised to that, which understates the entropy of what is loosely bound.", "°C": [200, 300, 400], "rev-vdW-DF2_zero_point_change_on_adsorbing_eV": -0.01, "free_energy_of_adsorption_at_10_Pa_eV": {"rev-vdW-DF2": [-0.11, 0.18, 0.45], "r²SCAN+rVV10": [-0.3, -0.02, 0.26], "optB88-vdW": [-0.2, 0.08, 0.35]}, "log10_rate_constant_per_s": {"rev-vdW-DF2": [2.8, 5.4, 7.2], "r²SCAN+rVV10": [0.7, 3.7, 5.8], "optB88-vdW": [1.7, 4.5, 6.5], "range": [2.1, 1.7, 1.4]}, "unbound_at_this_structure_or_too_weakly_bound_for_a_rate_in": ["RPBE"]}, "in_rev-vdW-DF2": {"bonded": "Al to 2 Al and 1 Ni; F to 1 Al", "bonds_to_the_slab_Å": {"Al1–Ni(s)": [2.51], "Al1–Al(s)": [2.97, 3.17], "F16–Al(s)": [1.86]}, "own_bonds_Å": {"Al1–C2": 2.0, "C2–C5": 1.53, "Al1–C9": 1.99, "C9–C12": 1.53, "Al1–F16": 1.87}, "bader_charge_e": -0.24, "bader_charges_e": {"Al1": 2.18, "C2": -0.65, "C5": 0.02, "C9": -0.65, "C12": 0.03, "F16": -0.96}, "work_function_eV": {"clean": 4.89, "with_it": 4.82}, "d_band_centre_of_the_bonded_atoms_when_clean_eV": -1.53, "largest_move_of_a_slab_atom_Å": 0.19, "wavenumbers_cm-1": "20 58 60 66 90 96 108 134 155 168 194 220 244 288 360 440 512 532 604 625 865 894 922 932 984 989 1150 1158 1194 1205 1356 1364 1382 1392 1431 1436 1442 1452 2866 2871 2881 2892 2897 2923 2940 2948 2977 2984", "poses_and_their_eV_above_it_on_the_structures_mesh": [["Al to 2 Al and 1 Ni; F to 1 Al", 0.0], ["Al to 1 Al and 1 Ni; F to 1 Al", 0.02], ["Al to 2 Al and 1 Ni; F to 1 Al", 0.03]], "structure_Å": "Al1 0.00 0.00 2.29; C2 1.68 0.66 3.14; H3 1.73 0.08 4.08; H4 2.60 0.36 2.60; C5 1.71 2.16 3.44; H6 2.65 2.48 3.93; H7 1.62 2.77 2.52; H8 0.88 2.47 4.10; C9 -1.67 0.13 3.36; H10 -2.43 -0.54 2.94; H11 -1.39 -0.33 4.33; C12 -2.25 1.52 3.61; H13 -1.52 2.20 4.07; H14 -2.59 2.00 2.67; H15 -3.13 1.50 4.27; F16 0.36 -1.81 2.03; Al(s) 0.49 -2.04 0.19; Al(s) 2.16 0.34 -0.01; Ni(s) -0.33 0.37 -0.17"}, "run_times": ["a search for a fragment's poses with the learned potential PET-MAD (80 atoms): 602 s on 16 vCPUs (AMD EPYC).", "relaxations with a learned potential, and not DFT (80 atoms): 17 s on one shared H100.", "rev-vdW-DF2 relaxation of a slab, 6 runs (64 to 80 atoms): 23 to 449 s each on 16 vCPUs (AMD EPYC, Intel Xeon).", "rev-vdW-DF2 single point on a slab, with a search for lower electronic states, 3 runs (64 to 80 atoms): 12 to 217 s each on 16 vCPUs (AMD EPYC).", "r²SCAN+rVV10 single point on a slab, with a search for lower electronic states, 2 runs (64 to 80 atoms): 68 to 149 s each on 16 vCPUs (AMD EPYC).", "optB88-vdW single point on a slab, with a search for lower electronic states, 2 runs (64 to 80 atoms): 25 to 41 s each on 16 vCPUs (AMD EPYC).", "RPBE single point on a slab, with a search for lower electronic states, 2 runs (64 to 80 atoms): 17 to 41 s each on 16 vCPUs (AMD EPYC).", "rev-vdW-DF2 force constants of an adsorbate by finite differences in the DFT code, 3 runs (80 atoms): 449 to 473 s each on 16 vCPUs (AMD EPYC)."]}